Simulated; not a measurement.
{"formula": "Ba2Sr6Cu3Co5O24", "space_group": "P2", "property": "band gap", "method": {"name": "HSE06, without phonons or spin–orbit coupling", "program": "dft", "known_error": "In our tests HSE06 left no gap in two magnets that are measured to have one of about 1 eV or more."}, "notes": ["The calculation keeps the crystal's symmetry, so it could miss a gap that needs orbitals or charges to order, or atoms to pair.", "The remaining notes are on the crystal's structure and ground state.", "r²SCAN binds monovalent Cu in oxides too weakly against divalent Cu and the metal, by about 0.1 eV for each Cu atom in our test against measurement. So it makes Cu₂O unstable against CuO and Cu, though the real one is stable.", "r²SCAN+U can choose the wrong magnetic order, or give one to a crystal that really has none."], "caution": "Some of these results are doubtful; see the notes after them.", "values": {"band_gap_eV": 0.0, "sizes_of_the_largest_moments_within_atomic_spheres_μB": {"Co": 2.88, "Cu": 0.96, "O": 0.44}}, "structure": {"cell": {"a": 7.637, "b": 7.794, "c": 7.772, "beta": 90.02}, "sites": [["Ba", "2e", 0.2483, 0.0002, 0.2499], ["Sr", "2e", 0.2477, 0.5059, 0.2494], ["Sr", "2e", 0.2492, 0.5053, 0.7504], ["Sr", "2e", 0.2487, 0.9978, 0.7502], ["Cu", "1a", 0, 0.2537, 0], ["Cu", "1a", 0, 0.7508, 0], ["Cu", "1b", 0, 0.7519, 0.5], ["Co", "1b", 0, 0.2567, 0.5], ["Co", "1c", 0.5, 0.2537, 0], ["Co", "1c", 0.5, 0.7496, 0], ["Co", "1d", 0.5, 0.2545, 0.5], ["Co", "1d", 0.5, 0.7501, 0.5], ["O", "1a", 0, 0.002, 0], ["O", "1a", 0, 0.5025, 0], ["O", "1b", 0, 0.5044, 0.5], ["O", "1b", 0, 1.0022, 0.5], ["O", "1c", 0.5, -0.0005, 0], ["O", "1c", 0.5, 0.5037, 0], ["O", "1d", 0.5, 0.0008, 0.5], ["O", "1d", 0.5, 0.5032, 0.5], ["O", "2e", 0.0062, 0.258, 0.7513], ["O", "2e", 0.0055, 0.7447, 0.7499], ["O", "2e", 0.2371, 0.2573, 0.499], ["O", "2e", 0.2598, 0.748, 0.5028], ["O", "2e", 0.2589, 0.7472, 0.9971], ["O", "2e", 0.2635, 0.257, 0.9982], ["O", "2e", 0.4957, 0.2559, 0.7297], ["O", "2e", 0.4981, 0.7453, 0.7514]], "relaxed_in": "r²SCAN+U (U = 2.3 eV on Co)", "starting_structure": "a calculated one from the Materials Project"}, "ground_state": {"method": "r²SCAN+U", "program": "dft", "energy_above_hull_meV_per_atom": 120, "band_gap_eV": 0.0, "magnetic_order": "ferrimagnetic", "kind_of_order_is_decided_in_this_method": false}, "notes_on_the_results": {"notes": ["Neither spin has a gap at the Fermi level in HSE06.", "The moments change markedly in HSE06: one on Cu is 0.96 μB, against 0.15 μB in r²SCAN+U.", "HSE06's run for the gap ends with other moments than the ground state's: the net moment per formula unit goes from 15.61 to 14.77 μB and the moment on one O goes from 0.08 to 0.44 μB.", "The remaining notes are on the crystal's structure and ground state.", "Started from a learned potential's guess instead, DFT relaxes the crystal into another form, with space group P2 and 11.62 Å³ per atom, which is 5 meV per atom lower, and which the energy above the hull doesn't count.", "The crystal comes out as a metal with its U, which suits insulators: a U favours moments, and an order of charges or orbitals that would open a gap can be missed."]}, "run_times": {"this_property": ["HSE06 single point with band energies, 2 runs (40 atoms, 36 k-points, bands at 11 k-points, spin-polarised): 4.3 to 12 min each on 32 vCPUs.", "PBEsol+U single point, 6 runs (40 atoms, 8 k-points, spin-polarised): 55 to 86 s each on 4 vCPUs (Intel Xeon), summing to 7.7 min.", "PBEsol+U search for the lowest filling of the orbitals (40 atoms, 8 k-points, spin-polarised, light settings): 2.4 min on 16 vCPUs (AMD EPYC).", "Together these used 9.6 vCPU-hours."]}}